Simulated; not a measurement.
{"formula": "Ti2TlC", "space_group": "P6_3/mmc", "property": "surface energy and work function", "of": {"face": "(0 0 0 1)", "termination": "half a plane of Tl, with Ti at 2.43 Å beneath it as cut"}, "method": {"name": "r²SCAN on a slab", "program": "dft", "known_error": "In our r²SCAN tests, work functions were 0.2 eV too low on average and up to 0.7 (37 faces of 16 crystals), and five elements' mean surface energies within 21% of measurement; compounds' are untested."}, "notes": ["The surface stress is rough: in our test on one face of a metal, it went from 0.8 to 1.9 N/m with the mesh and the thickness.", "The cut leaves half of one plane on each side, and a face that ends in a whole plane can have very different values.", "The cut breaks 34.7 Ti–Tl (3.04 Å) and 23.1 Tl–Tl (3.16 Å) bonds per nm², for the two new faces together.", "The slab is bare and stoichiometric. A learned potential (PET-OMat) chose its cut and starting positions, from which r²SCAN relaxed it. A reconstruction may have been missed, and no other thickness was tried.", "The values leave out spin–orbit coupling."], "caution": "Some of these results are doubtful; see the notes after them.", "structure": {"cell": {"a": 3.161, "c": 14.119}, "sites": [["Ti", "4f", "1/3", "2/3", 0.5777], ["Tl", "2c", "1/3", "2/3", 0.25], ["C", "2a", 0, 0, 0]], "relaxed_in": "r²SCAN", "starting_structure": "a calculated one from the Materials Project", "slab": {"atoms": 16, "thickness_A": 14.1, "surface_cell": {"a": 3.16, "b": 5.47, "gamma": 90.0}}}, "values": {"surface_energy_J_per_m2": 1.75, "work_function_eV": 4.52, "tensile_surface_stress_averaged_over_directions_N_per_m": 3.3, "outer_atoms_move_out_from_slab_middle_A": {"Tl": 0.02}}, "ground_state": {"method": "r²SCAN", "program": "dft", "energy_above_hull_meV_per_atom": 0, "magnetic_order": "none"}, "notes_on_the_results": {"notes": ["Relaxing moves Tl atoms by up to 1.0 Å, so the values are of a face that has rearranged, and may no longer end as it was cut.", "Another cut of this face gives 1.83 J/m², as the mean of its two sides."]}, "run_times": {"this_property": ["The learned potential PET-OMat, first guess at the structure, which DFT may not use (8 atoms): 7 s on 4 vCPUs (AMD EPYC).", "The learned potential PET-OMat, screening and relaxations of candidate slabs, 3 runs (at most 112 atoms): from 45 s (1 face) to 4.5 min (13 faces) on 16 vCPUs, summing to 6.2 min.", "r²SCAN relaxation in a fixed cell, 2 runs (cell with vacuum): 25 s (8 atoms, 144 k-points, 4 steps) and 67 s (16 atoms, 84 k-points, 6 steps) on 4 vCPUs.", "r²SCAN single point, 6 runs: from 19 s (8 atoms, 1,620 k-points) to 2.5 min (8 atoms, 1,800 k-points) on 4 vCPUs, summing to 6.8 min.", "r²SCAN relaxation in a fixed cell, 2 runs (32 atoms, 36 k-points, cell with vacuum): 45 s (5 steps) and 1.8 min (6 steps) on 16 vCPUs.", "r²SCAN single point, 2 runs (32 atoms, 72 k-points, cell with vacuum): 49 to 77 s each on 16 vCPUs (AMD EPYC).", "Together these used 3.4 vCPU-hours.", "These runs were for 4 cuts of its faces together."]}}